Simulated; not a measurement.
{"title": "On bare amorphous Al₂O₃, one Al atom takes 2 hfac", "sort": "removal by an acid", "process": "A model of a step in thermal atomic layer etching. Materials and reagents are varied systematically, so this pair needn't be a known or workable etch.", "surface": "bare amorphous Al₂O₃. The reacting atom is one of the top Al atoms, chosen for its low coordination. It starts with 3 O as neighbours.", "notation": "Each energy is that of its equation's right side less the left, so it's negative where energy is released. What isn't in square brackets is a gas. hfac is hexafluoroacetylacetonate.", "series": [{"series": "On oxides, a metal atom takes 2 hfac", "what_changes": "the surface", "here": "bare amorphous Al₂O₃"}, {"series": "On bare amorphous Al₂O₃, one Al atom takes 2 of an anionic ligand", "what_changes": "the ligand", "here": "hfac"}, {"series": "On bare amorphous Al₂O₃, one Al atom takes one hfac after another", "what_changes": "their number", "here": 2}], "method": {"slab": "The slab was cut from a glass that the learned potential PET-MAD-S 1.6 quenched from the melt, and that r²SCAN+rVV10 relaxed to zero stress. Its lower part is held, and carries three split water molecules. That potential placed the water, and annealed the slab, and r²SCAN+rVV10 then chose among several forms. For this record DFT relaxed all but the 52 held atoms of the slab's 99 (Al₃₆H₆O₅₇), in a periodic cell of 10.36 by 10.70 Å at 90° (1.11 nm²) that is 30 Å high.", "dft": "Plane-wave PAW DFT in our DFT code, with a cutoff of 570 eV (around which the plane waves fade out), the Γ point alone, Gaussian smearing of 0.02 eV and a dipole correction. Each gas is one molecule in a box, at the same cutoff. Structures were converged on r²SCAN+rVV10's own forces, to 0.03 eV/Å unless a doubt says otherwise, by our optimiser, in which a learned potential only chooses the next point. Each energy is then a single point with a search for lower electronic states, magnetic ones included. The values in HSE06-D3(BJ), rev-vdW-DF2, RPBE and ωB97M-V are such single points on r²SCAN+rVV10's structures, and not those methods' own minima or saddles. RPBE has no dispersion term, so can put a state that dispersion binds, as it does a large adsorbed molecule, far too high.", "search": "Each changed surface was searched with the potential PET-MAD-S 1.6, learned from r²SCAN without spin, with D3(BJ) added, in 432 to 528 relaxations from random starts, short hot dynamics, ligands placed anew, hops of anions and hops of protons. Only forms in which every ligand is whole and bonded to the reacting atom, and no other metal atom has moved by over 1.6 Å, were counted. Those counts include a deeper search, from new starts and with more moves of anions, for the surface with 1 hfac on its Al atom and 1 H on its O atoms and the surface with 2 hfac on its Al atom and 2 H on its O atoms. More starts were then made from these states' forms and their relatives' (with other ligands, or more or fewer, on this slab or a like one), and most were first relaxed and ranked with a second learned potential. Such a start led DFT to the given form of [the surface with 2 hfac on its Al atom and 2 H on its O atoms]. This record's counts and times leave out that ranking, and the starts that weren't kept. Molecules' shapes and spins were searched with the learned potential OrbMol-v2. DFT relaxed the lowest one or few of each, and its own lowest is given. A lower form may exist."}, "known_errors": ["This sort missed our check against whether acetylacetone etches oxide powders continuously, a little or not at all, which tests only an order. Over 9 cases, the energy of an atom's whole removal from one flat face in r²SCAN+rVV10 put 7 of 20 like pairs (35%) in the measured order, where the mark was 75% and chance gives 50%. So these energies alone don't tell which oxides an acid etches. No other acid was tested. Split afterwards, 4 of 6 pairs of one valence were right, but only 3 of the other 14. The likely reason is that these energies lack the entropy of the gas that is used up, and so favour a metal that takes more ligands.", "A search with twice the effort and another seed led DFT to a form of one of the changed surfaces over 0.1 eV lower in 11 of 46 repeated cases (by up to 1.33 eV). Those repeats were made without any deeper search. On halides, slabs with 1.5 to 2.1 times the atoms changed 12 cases' energies by 0.076 eV on average (2.1% of their mean size), and by at most 0.22. VASP, on the same structures and where it found the same total moments, changed 26 cases' energies by 0.035 eV on average (1.3% of their mean size), and by at most 0.18. A finer k-mesh changed 24 cases' energies by 0.007 eV on average (0.2% of their mean size), and by at most 0.08.", "With two or more ligands on the atom, one search alone can miss a far lower form. ", "Molecules and crystals passed our check of the changes between like cases, against measured or tabulated enthalpies, which include the vibrations that these energies lack. r²SCAN+rVV10's mean errors, with their shares of the enthalpies' mean size, were 0.17 eV (5%) for 19 sublimations of halides, 0.10 eV (9%) for 13 gaseous dimers and adducts, 0.31 eV (33%) for 9 gas reactions that each exchange two to four F for Cl (half of it from InF₃ alone) and 0.33 eV (35%) for 4 reactions that form gaseous acetylacetonates. In the first two groups its values mostly lie above the enthalpies. On r²SCAN+rVV10's structures the four shares were 4, 8, 50 and 52% in HSE06-D3(BJ); 11, 10, 39 and 46% in rev-vdW-DF2; 43, 42, 41 and 53% in RPBE; 4, 5, 35 and 24% in ωB97M-V.", "Energies are electronic ones, extrapolated to no smearing, with no zero-point, thermal or entropy terms and no spin–orbit coupling. They hold for this slab and coverage, and the slab's size wasn't varied for this case.", "These are differences between minima. No barrier was calculated, nor any decomposition of the ligands, and each gas is the one written molecule, though some would condense or form larger ones."], "doubts": ["This is one patch of 1.1 nm² of one glass, whose sites differ from each other and from other patches'."], "values": [{"quantity": "energy to take up the last ligand from its acid", "definition": "[the surface with 1 hfac on its Al atom and 1 H on its O atoms] + Hhfac → [the surface with 2 hfac on its Al atom and 2 H on its O atoms]", "eV": {"r²SCAN+rVV10": -2.35, "HSE06-D3(BJ)": -2.24, "rev-vdW-DF2": -1.87, "RPBE": -0.53, "ωB97M-V": -2.31}, "agreement": "The 4 methods with dispersion agree on the sign, and span 0.48 eV, or 20% of r²SCAN+rVV10's value. RPBE, without dispersion, has the same sign as r²SCAN+rVV10."}], "states": {"about": "All of these are r²SCAN+rVV10's, unless a key names another method. An atom's number is its place in the cell, and a bonded neighbour is any atom within about 1.3 times the sum of the covalent radii. A slab's gap and edges are those of the whole thin slab at its k-points, surface states and underside included, so they aren't the material's own. The dipole is the whole cell's, and is positive where its positive end is on top. Numbers differ from state to state. Positions are those of the reacting atom, its ligands and their bonded neighbours, or of the atoms around a vacancy, with the vacuum along +z.", "each": [{"state": "the starting surface", "formula": "Al₃₆H₆O₅₇", "bonded_neighbours_Å": {"Al88": "O71 1.67, O82 1.67, O61 1.76"}, "bonds_that_tie_it_to_the_surface_Å": {"Al88": [1.67, 1.67, 1.76]}, "bader_charges_e": {"Al88": 2.54}, "gap_eV": {"r²SCAN+rVV10": 4.33, "HSE06-D3(BJ)": 5.39}, "band_edges_from_the_vacuum_eV": {"r²SCAN+rVV10": {"highest_filled": -7.2, "lowest_empty": -2.87}, "HSE06-D3(BJ)": {"highest_filled": -8.03, "lowest_empty": -2.64}}, "dipole_e_Å": -0.65, "positions_Å": "O61 0.70 5.59 14.79; O71 -1.60 6.80 16.09; O82 1.18 8.15 15.52; Al88 -0.02 6.99 15.59"}, {"state": "the surface with 1 hfac on its Al atom and 1 H on its O atoms", "formula": "Al₃₆C₅H₈O₅₉F₆", "other_starts_relaxed_by_dft_lie_higher_by_eV": [0.0, 0.31, 0.31], "bonded_neighbours_Å": {"Al88": "O82 1.70, O61 1.75, O71 1.80, O100 1.82", "H114": "O71 0.96"}, "bonds_that_tie_it_to_the_surface_Å": {"Al88": [1.7, 1.75, 1.8]}, "ligands'_bonds_to_metal_atoms_Å": ["hfac: O100–Al88 1.82, O112–Al75 1.82"], "rise_from_its_starting_place_Å": 0.35, "bader_charges_e": {"Al88": 2.59, "O100": -1.35, "O112": -1.33, "sum over the ligands": -0.93}, "gap_eV": {"r²SCAN+rVV10": 2.15, "HSE06-D3(BJ)": 3.31}, "dipole_e_Å": -0.03}, {"state": "the surface with 2 hfac on its Al atom and 2 H on its O atoms", "formula": "Al₃₆C₁₀H₁₀O₆₁F₁₂", "other_starts_relaxed_by_dft_lie_higher_by_eV": [0.46, 0.46, 0.5, 0.58], "bonded_neighbours_Å": {"Al88": "O61 1.82, O71 1.86, O128 1.91, O116 1.92, O82 2.00, O102 2.02", "H100": "O82 0.97", "H101": "O71 0.96"}, "bonds_that_tie_it_to_the_surface_Å": {"Al88": [1.82, 1.86, 2.0]}, "ligands'_bonds_to_metal_atoms_Å": ["hfac: O102–Al88 2.02, O114–Al75 1.81", "hfac: O116–Al88 1.92, O128–Al88 1.91"], "rise_from_its_starting_place_Å": 0.8, "bader_charges_e": {"Al88": 2.62, "O102": -1.27, "O114": -1.35, "O116": -1.29, "O128": -1.3, "sum over the ligands": -1.82}, "gap_eV": {"r²SCAN+rVV10": 2.46, "HSE06-D3(BJ)": 3.65}, "band_edges_from_the_vacuum_eV": {"r²SCAN+rVV10": {"highest_filled": -6.5, "lowest_empty": -4.04}, "HSE06-D3(BJ)": {"highest_filled": -7.32, "lowest_empty": -3.68}}, "dipole_e_Å": -0.16, "positions_Å": "O61 0.85 5.64 14.89; O71 -1.48 6.72 16.01; Al75 -1.56 2.74 14.83; O82 1.22 8.09 15.55; Al88 0.33 6.51 16.40; H100 0.76 8.93 15.60; H101 -1.87 7.47 16.48; O102 -0.25 4.80 17.30; C103 -0.25 4.04 18.29; C104 0.77 4.34 19.42; F105 2.01 4.04 19.01; F106 0.74 5.64 19.74; F107 0.53 3.64 20.54; C108 -1.08 2.92 18.52; C109 -2.04 2.40 17.68; C110 -2.99 1.32 18.21; F111 -4.24 1.79 18.23; F112 -2.68 0.91 19.45; F113 -2.96 0.24 17.40; O114 -2.30 2.71 16.48; H115 -0.99 2.45 19.48; O116 2.04 6.15 17.18; C117 2.69 6.90 17.95; C118 4.15 6.50 18.22; F119 4.97 7.53 17.93; F120 4.52 5.45 17.50; F121 4.31 6.21 19.52; C122 2.20 8.04 18.59; C123 0.85 8.34 18.50; C124 0.28 9.56 19.22; F125 1.18 10.17 20.00; F126 -0.77 9.22 19.98; F127 -0.14 10.45 18.30; O128 -0.02 7.69 17.85; H129 2.86 8.65 19.20"}, {"state": "Hhfac", "formula": "C₅H₂O₂F₆", "bonded_neighbours_Å": {"H1": "O14 1.01"}, "bader_charges_e": {"H1": 0.65, "O14": -1.16}}]}, "run_times": ["r²SCAN+rVV10 relaxation in our DFT code, with the learned potential PET-MAD choosing the steps, 10 runs (99 to 129 atoms): 65 to 400 s each on 16 vCPUs (AMD EPYC, AMD EPYC 9755, Intel Xeon, Intel Xeon Platinum 8259CL).", "r²SCAN+rVV10 single point in our DFT code, with a search for lower electronic states, 10 runs (99 to 129 atoms): 49 to 134 s each on 16 vCPUs (AMD EPYC, AMD EPYC 9755, Intel Xeon).", "search for low forms with the learned potential PET-MAD and D3(BJ), 6 runs (101 to 129 atoms): 1,222 to 4,617 s each on 16 vCPUs (AMD EPYC, Intel Xeon).", "search for low forms with the learned potential PET-MAD and D3(BJ), 2 runs (99 atoms): 2,168 to 2,262 s each on 32 vCPUs (AMD EPYC).", "rev-vdW-DF2 single point in our DFT code, with a search for lower electronic states, 3 runs (99 to 129 atoms): 41 to 129 s each on 16 vCPUs (AMD EPYC, AMD EPYC 9755, Intel Xeon).", "RPBE single point in our DFT code, with a search for lower electronic states, 3 runs (99 to 129 atoms): 36 to 123 s each on 16 vCPUs (AMD EPYC, AMD EPYC 9755, Intel Xeon).", "HSE06-D3(BJ) single point in our DFT code, with a search for lower electronic states (99 atoms): 18 s on one H200.", "ωB97M-V single point in our DFT code, with a search for lower electronic states (99 atoms): 24 s on one H200.", "HSE06-D3(BJ) single point in our DFT code, with a search for lower electronic states (114 atoms): 145 s on 16 vCPUs (AMD EPYC).", "ωB97M-V single point in our DFT code, with a search for lower electronic states (114 atoms): 785 s on 16 vCPUs (Intel Xeon).", "HSE06-D3(BJ) single point in our DFT code, with a search for lower electronic states (129 atoms): 15 s on one H100.", "ωB97M-V single point in our DFT code, with a search for lower electronic states (129 atoms): 30 s on one H100.", "search for a molecule's low forms with the learned potential OrbMol-v2 (15 atoms): 82 s on 8 vCPUs (AMD EPYC).", "r²SCAN+rVV10 relaxation of a molecule in our DFT code, with the learned potential OrbMol-v2 choosing the steps (15 atoms): 27 s on 16 vCPUs (AMD EPYC).", "r²SCAN+rVV10 single point of a molecule in our DFT code, with a search for lower electronic states (15 atoms): 29 s on 16 vCPUs (AMD EPYC).", "rev-vdW-DF2 single point of a molecule in our DFT code, with a search for lower electronic states (15 atoms): 20 s on 16 vCPUs (AMD EPYC).", "RPBE single point of a molecule in our DFT code, with a search for lower electronic states (15 atoms): 13 s on 16 vCPUs (AMD EPYC).", "HSE06-D3(BJ) single point of a molecule in our DFT code, with a search for lower electronic states (15 atoms): 19 s on one H200.", "ωB97M-V single point of a molecule in our DFT code, with a search for lower electronic states (15 atoms): 22 s on one H200."]}